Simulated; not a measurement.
{"property": "formation energy and charge levels of a defect in a 2D semiconductor or insulator", "host": "monolayer WS₂ (2H)", "formula": "WS2", "defect": "Nb on a site of W beside P on a site of S", "symbol": "Nb_W–P_S", "series": ["Atoms on a site of W, beside P on a site of S, in monolayer WS₂, with what is put in changing", "Monolayers with Nb on the site of a cation beside P on the site of an anion, with the host changing"], "method": "Plane-wave PAW DFT in our DFT code, on a free-standing monolayer that repeats only in its plane, with no symmetry and no vibrations. r²SCAN+rVV10 made 61 rough relaxations in a cell of 48 sites at one k-point, from different sites, remade bonds, random moves and net spins, and from the lowest neutral shapes among 120 relaxations in the learned potential PET-MAD and in another. r²SCAN+rVV10 relaxed the lowest few at each charge in the main cell of 108 sites at Γ, and HSE06, which has no dispersion here, relaxed the lowest few of those, and each charge's shape at the next. r²SCAN+rVV10 also tried HSE06's lowest. rev-vdW-DF2 relaxed only r²SCAN+rVV10's lowest, or failing that HSE06's. Each of these three functionals has its own lattice, which is held. Forces were brought under 0.025 eV/Å. The charges from −2 to +2 were tried. The screened hybrid is a single point on HSE06's structure. It is r²SCAN with a share of exact exchange that follows the sheet's calculated screening, from 7% at short range to 100% at long range. Spin–orbit coupling is only in the values that name it, which are single points with any moment along the normal. Each listed charge's lowest state in the main cell was tested by our DFT code's search for lower electronic states. A charged cell is corrected to a lone defect by our own form of the dielectric-slab correction (after Komsa and others, Phys. Rev. X 4, 031044), with r²SCAN+rVV10's static polarisabilities and the far atoms' potentials.", "lab_check_and_known_error": "This kind missed its lab check for levels, sites and ionisation energies, and passed it for the type of doping. The levels were measured by tunnelling in Mo and W dichalcogenides on substrates, while these sheets are free, and are themselves uncertain by 0.1 to 0.35 eV. With spin–orbit shifts added, HSE06's one-electron levels missed 21 measured depths by 0.30 eV on average (14% of the gap, against a mark of 10%), mostly by being shallower, and ordered 87% of clearly different pairs rightly. Its charge transition levels missed 12 by 0.29 eV (15%), the screened hybrid's by 0.27 (14%), and both ordered only 55% rightly. HSE06 had the measured type of doping in 24 of 26 cases, and the site, shape or spin in 10 of 14, some of them measured on thicker crystals, and two hosts' ionisation energies missed by 3% on average. Before doubtful measurements were set aside those were 25 of 29, 10 of 15 and, for three hosts, 6%. No formation energy was checked against a measurement. In r²SCAN+rVV10, and mostly in Mo and W dichalcogenides, a cell about twice as large moved formation energies and levels by 0.02 eV on average (under 1% of the mean energy or gap), though a shallow carrier's can move by 0.2. In that functional VASP repeated 49 formation energies to 0.02 eV on average (0.7% of their mean size), and 99 levels to under 0.01 eV (0.3% of the gap). In 59 cases from across this kind, a search with three times the starts found an HSE06 state that was over 0.1 eV lower (4% of a typical gap) at 10 of 195 charges, by up to 0.85 eV, though at none in a Mo or W dichalcogenide.", "definitions": "A defect counts as named while its guests stay near their sites and no other atom leaves its own by most of a bond. Other defects of the same atoms, such as swaps, weren't searched in full. Charge transition levels are thermodynamic, between the lowest shapes and spins found at each charge, and include the weakly screened energy of charging a sheet in vacuum. Of the band gaps, only the screened hybrid's and G₀W₀'s have that energy too, so a level just beyond another method's edge (a negative depth) can be inside a free sheet's gap. The screened hybrid's depths can be a few tenths of an eV too large, as its gap is mostly wider than G₀W₀'s and lacks spin–orbit coupling. A substrate or a dielectric would narrow the gap, and make donors and acceptors shallower. A carrier spreads over the cell if its mean weight on the outer half of the atoms is over 60% of that on all. A charge that is only such a carrier isn't counted, and a method that doesn't hold a charge has no value for its levels. A defect that is positive at mid-gap acts as a donor, and one that is negative as an acceptor, while a neutral one may still be a deep trap. There two charges are given where a level lies within 0.1 eV, and a neutral defect's spread carrier counts as given up. The screening length is 2π times the in-plane polarisability. One-electron levels are Kohn–Sham eigenvalues above that method's valence band, aligned by the far atoms with no charge correction. They're among the ten bands on either side of the last filled one, less those that spread over the cell. Without spin or spin–orbit coupling each holds two electrons. HSE06's solid reservoirs have r²SCAN+rVV10's cells, which are scaled to its own minimum unless they hold layers, chains or molecules. In a limit that is rich in one of the host's elements, the monolayer sets the other's, and no further compound is considered. A method in which the monolayer is unstable against its elements has no such limits. Heights count from the bent sheet, and nearest atoms are in Å from the defect's middle, with z along the normal. Moments are Hirshfeld's. A small v is a vacancy.", "notes": ["Nb_W–P_S(0) has another spin within 0.05 eV in HSE06, so its spin is undecided.", "At the charge +2, HSE06 didn't hold a further hole at the defect.", "In the screened hybrid the charge +1 is stable over less than 0.15 eV, which is within the method's error."], "host_values": {"lattice_constants_Å": {"HSE06": [3.159], "r²SCAN+rVV10": [3.17], "rev-vdW-DF2": [3.173]}, "bonds_in_HSE06_Å": {"W–S": [2.4]}, "band_gap_eV": {"HSE06": 2.36, "screened hybrid": 2.93, "r²SCAN+rVV10": 1.97, "rev-vdW-DF2": 1.86, "r²SCAN+rVV10 with spin–orbit coupling": 1.71, "G₀W₀ from r²SCAN, on HSE06's structure": 2.7}, "valence_band_from_the_vacuum_eV": {"HSE06": -6.11, "screened hybrid": -6.43, "r²SCAN+rVV10": -5.95, "rev-vdW-DF2": -5.93, "r²SCAN+rVV10 with spin–orbit coupling": -5.72}, "static_screening_length_in_r²SCAN+rVV10_Å": 37.7, "formation_energy_eV_per_formula_unit": {"HSE06": -2.74, "r²SCAN+rVV10": -2.55, "rev-vdW-DF2": -2.49}}, "formation_energy_when_neutral_eV": {"from bcc Nb, black P, bcc W and α-S": {"HSE06": 1.63, "r²SCAN+rVV10": 1.52, "rev-vdW-DF2": 1.59}, "on the two limits": "They are lower bounds, since a guest's own compounds with the host's elements may form first, which can raise them by several eV.", "W-rich, with Nb from bcc Nb and P from black P": {"HSE06": 0.26, "r²SCAN+rVV10": 0.25, "rev-vdW-DF2": 0.34}, "S-rich, with Nb from bcc Nb and P from black P": {"HSE06": -1.11, "r²SCAN+rVV10": -1.03, "rev-vdW-DF2": -0.9}}, "energy_to_part_it_into_its_two_neutral_defects_eV": {"HSE06": 0.01, "r²SCAN+rVV10": 0.0, "rev-vdW-DF2": 0.02}, "charge_with_the_Fermi_level_at_mid_gap": {"HSE06": "-1", "screened hybrid": "-1", "r²SCAN+rVV10": "-1", "rev-vdW-DF2": "-1"}, "charges_stable_within_the_gap": {"HSE06": [0, -1, -2], "screened hybrid": [1, 0, -1, -2]}, "charge_transition_levels": [{"transition": "(+1/0)", "caution": "Some of these results are doubtful; see the notes after them.", "from_the_vacuum_eV": {"HSE06": -6.33, "screened hybrid": -6.32}, "above_the_valence_band_eV": {"HSE06": -0.21, "screened hybrid": 0.12}, "below_the_conduction_band_eV": {"HSE06": 2.58, "screened hybrid": 2.81}, "notes_on_the_results": {"caution": ["The defect overlaps its images, so this value depends on the cell's size."]}}, {"transition": "(0/-1)", "from_the_vacuum_eV": {"HSE06": -5.45, "screened hybrid": -5.45, "r²SCAN+rVV10": -5.35, "rev-vdW-DF2": -5.36, "r²SCAN+rVV10 with spin–orbit coupling": -5.29}, "above_the_valence_band_eV": {"HSE06": 0.67, "screened hybrid": 0.99, "r²SCAN+rVV10": 0.6, "rev-vdW-DF2": 0.57, "r²SCAN+rVV10 with spin–orbit coupling": 0.43}, "below_the_conduction_band_eV": {"HSE06": 1.7, "screened hybrid": 1.94, "r²SCAN+rVV10": 1.37, "rev-vdW-DF2": 1.3, "r²SCAN+rVV10 with spin–orbit coupling": 1.28}}, {"transition": "(-1/-2)", "from_the_vacuum_eV": {"HSE06": -4.24, "screened hybrid": -4.24, "r²SCAN+rVV10": -4.21, "rev-vdW-DF2": -4.29, "r²SCAN+rVV10 with spin–orbit coupling": -4.2}, "above_the_valence_band_eV": {"HSE06": 1.87, "screened hybrid": 2.19, "r²SCAN+rVV10": 1.74, "rev-vdW-DF2": 1.64, "r²SCAN+rVV10 with spin–orbit coupling": 1.52}, "below_the_conduction_band_eV": {"HSE06": 0.49, "screened hybrid": 0.74, "r²SCAN+rVV10": 0.23, "rev-vdW-DF2": 0.22, "r²SCAN+rVV10 with spin–orbit coupling": 0.19}}], "agreement_of_the_methods": "HSE06, r²SCAN+rVV10 and rev-vdW-DF2 agree on the sign of the formation energy from the elements, and span 0.11 eV, or 7% of the largest. HSE06, screened hybrid, r²SCAN+rVV10 and rev-vdW-DF2 agree on its charge at mid-gap. From the vacuum, the 2 functionals' (+1/0) levels span 0.01 eV, or 0% of HSE06's gap. From the vacuum, the 4 functionals' (0/-1) levels span 0.10 eV, or 4% of HSE06's gap. From the vacuum, the 4 functionals' (-1/-2) levels span 0.08 eV, or 3% of HSE06's gap.", "states": [{"charge": 1, "method": "HSE06", "net_spin_μB": 3, "structure": "One Nb lies on a site of W, with 1 P at 2.44 Å, 5 S at 2.46 Å and 6 W at 3.20 Å. One P lies 0.05 Å sideways from a site of S, with 2 W at 2.41 Å and 1 Nb at 2.44 Å. The two sites are 2.40 Å apart. The Nb and the P are 2.44 Å apart.", "largest_moments_μB": ["Nb 0.38", "P 0.29", "W 0.18", "W 0.18", "W 0.18", "W 0.18", "W 0.14"], "Bader_charges_e": ["Nb +1.65", "P -0.56"], "one_electron_levels_in_the_gap_eV": {"HSE06": ["0.29: down, empty, 61% on W, 29% on S, 7% on Nb", "0.33: down, empty, 62% on W, 29% on S, 6% on Nb", "0.77: down, empty, 34% on W, 28% on S, 22% on P, 16% on Nb"]}, "charge_correction_eV": 0.71, "nearest_atoms": ["Nb 0.00 -0.94 0.02", "P 0.00 0.94 1.58", "W 1.58 1.85 0.00", "W -1.58 1.85 0.00", "S 0.00 0.93 -1.57", "S 1.63 -1.88 -1.56", "S -1.63 -1.88 -1.56", "S 1.64 -1.89 1.57", "S -1.64 -1.89 1.57", "S -1.58 3.66 1.56", "S 1.58 3.66 1.56", "S 3.16 0.89 1.55", "S -3.16 0.89 1.55", "W -3.20 -0.96 0.01", "W 3.20 -0.96 0.01", "W 1.62 -3.71 0.00", "W -1.62 -3.70 0.00"]}, {"charge": 0, "method": "HSE06", "net_spin_μB": 0, "structure": "One Nb lies 0.05 Å sideways from a site of W, with 5 S at 2.42, 2.44 (×3) and 2.49 Å, 1 P at 2.45 Å and 6 W at 3.14, 3.16, 3.19, 3.23 (×2) and 3.25 Å. One P lies 0.06 Å sideways from a site of S, with 2 W at 2.36 Å and 1 Nb at 2.45 Å. The two sites are 2.40 Å apart. The Nb and the P are 2.46 Å apart.", "Bader_charges_e": ["Nb +1.66", "P -0.57"], "one_electron_levels_in_the_gap_eV": {"HSE06": ["0.50: empty, 38% on W, 30% on S, 17% on P, 16% on Nb"], "r²SCAN+rVV10 with spin–orbit coupling": ["0.14 (×2): empty"]}, "nearest_atoms": ["Nb 0.01 -0.97 0.03", "P -0.01 0.97 1.54", "W -1.57 1.87 0.02", "W 1.56 1.85 0.02", "S 1.64 -1.88 1.57", "S -0.01 0.95 -1.54", "S -1.64 -1.86 -1.54", "S 1.63 -1.86 -1.55", "S -1.65 -1.88 1.57", "W 1.59 -3.68 0.00", "S 1.58 3.69 1.56", "W -1.61 -3.68 0.01", "S -1.59 3.70 1.56", "S -3.17 0.90 1.56", "S 3.16 0.90 1.57", "W 3.20 -0.92 0.02", "W -3.22 -0.93 0.03"], "next_states_found": [{"higher_by_eV": {"HSE06": 0.03}, "net_spin_μB": 2, "structure": "One Nb lies on a site of W, with 5 S at 2.45 Å, 1 P at 2.46 Å and 6 W at 3.17 (×2), 3.18, 3.21 (×2) and 3.22 Å. One P lies 0.07 Å sideways from a site of S, with 2 W at 2.40 Å and 1 Nb at 2.46 Å. The two sites are 2.40 Å apart. The Nb and the P are 2.46 Å apart."}]}, {"charge": -1, "method": "HSE06", "net_spin_μB": 1, "structure": "One Nb lies on a site of W, with 5 S at 2.44 (×4) and 2.46 Å, 1 P at 2.48 Å and 6 W at 3.16 (×2) and 3.20 (×4) Å. One P lies 0.07 Å sideways from a site of S, with 2 W at 2.39 Å and 1 Nb at 2.48 Å. The two sites are 2.40 Å apart. The Nb and the P are 2.48 Å apart.", "largest_moments_μB": ["P 0.27", "Nb 0.24", "W 0.10", "W 0.10"], "Bader_charges_e": ["Nb +1.63", "P -0.58"], "one_electron_levels_in_the_gap_eV": {"HSE06": ["0.10: up, filled, 49% on W, 35% on S, 9% on Nb, 8% on P", "0.15: up, filled, 59% on W, 29% on S, 8% on Nb", "0.15: down, filled, 62% on W, 29% on S, 5% on Nb", "0.91: down, empty, 32% on W, 27% on S, 24% on P, 17% on Nb"], "r²SCAN+rVV10 with spin–orbit coupling": ["0.37: empty"]}, "charge_correction_eV": 0.79, "nearest_atoms": ["Nb 0.00 -0.96 0.01", "P 0.00 0.96 1.58", "W 1.57 1.83 0.00", "W -1.57 1.83 0.00", "S 1.63 -1.88 1.57", "S -1.63 -1.88 1.57", "S 0.00 0.93 -1.57", "S 1.63 -1.87 -1.57", "S -1.63 -1.87 -1.57", "S -1.58 3.66 1.56", "S 1.58 3.66 1.56", "S 3.16 0.89 1.55", "S -3.16 0.89 1.56", "W 1.60 -3.69 0.00", "W -1.60 -3.69 0.00", "W 3.19 -0.94 0.01", "W -3.19 -0.94 0.01"]}, {"charge": -2, "method": "HSE06", "net_spin_μB": 0, "structure": "One Nb lies on a site of W, with 5 S at 2.44 Å, 1 P at 2.48 Å and 6 W at 3.17 (×4) and 3.18 (×2) Å. One P lies 0.09 Å outwards from a site of S, with 2 W at 2.44 Å and 1 Nb at 2.48 Å. The two sites are 2.40 Å apart. The Nb and the P are 2.49 Å apart.", "Bader_charges_e": ["Nb +1.61", "P -0.65"], "one_electron_levels_in_the_gap_eV": {"HSE06": ["0.32 (×2): filled, 57% on W, 30% on S, 6% on P, 6% on Nb", "0.51: filled, 34% on W, 28% on S, 20% on P, 18% on Nb"], "r²SCAN+rVV10 with spin–orbit coupling": ["0.25 (×2): filled", "0.37 (×2): filled"]}, "charge_correction_eV": 3.21, "nearest_atoms": ["Nb 0.00 -0.93 -0.01", "P 0.00 0.93 1.64", "W -1.57 1.81 -0.01", "W 1.57 1.81 -0.01", "S 1.61 -1.86 1.57", "S -1.61 -1.86 1.57", "S 0.00 0.93 -1.59", "S 1.62 -1.87 -1.58", "S -1.62 -1.87 -1.58", "S -1.58 3.62 1.55", "S 1.58 3.63 1.55", "S 3.15 0.89 1.54", "S -3.15 0.89 1.55", "W 1.59 -3.68 -0.01", "W 3.17 -0.95 -0.01", "W -1.59 -3.68 -0.01", "W -3.17 -0.95 0.00"]}], "run_times": ["r²SCAN+rVV10 single point in our DFT code (48 atoms): 13 s on 4 vCPUs (AMD EPYC).", "r²SCAN+rVV10 rough relaxations of the search, up to eight in turn, in our DFT code, 14 runs (48 atoms): 43 to 1,261 s each on 4 vCPUs (AMD EPYC 9755).", "relaxations with a learned potential, and not DFT (48 atoms): 4 s on one shared H100.", "relaxations with the learned potential PET-MAD, and not DFT (48 atoms): 120 s on 16 vCPUs (AMD EPYC).", "r²SCAN+rVV10 single point in our DFT code, 5 runs (108 atoms): 21 to 85 s each on 16 vCPUs (AMD EPYC, AMD EPYC 9755).", "r²SCAN+rVV10 relaxation in our DFT code, 8 runs (108 atoms): 66 to 232 s each on 16 vCPUs (AMD EPYC 9755, Intel Xeon 6975P-C, Intel Xeon Platinum 8375C).", "HSE06 single point in our DFT code (108 atoms): 15 s on one H200.", "HSE06 relaxation in our DFT code, 7 runs (108 atoms): 12 to 19 s each on one H100.", "HSE06 search for a lower electronic state in our DFT code, 4 runs (108 atoms): 28 to 106 s each on one H100.", "screened hybrid single point in our DFT code (108 atoms): 20 s on one H200.", "screened hybrid single point with a search for a lower electronic state in our DFT code, 4 runs (108 atoms): 36 to 75 s each on one H100.", "rev-vdW-DF2 single point in our DFT code (108 atoms): 19 s on 16 vCPUs (AMD EPYC).", "rev-vdW-DF2 relaxation with a search for a lower electronic state in our DFT code, 4 runs (108 atoms): 113 to 343 s each on 16 vCPUs (AMD EPYC 9755, Intel Xeon 6975P-C).", "r²SCAN+rVV10 search for a lower electronic state in our DFT code, 3 runs (108 atoms): 285 to 520 s each on 16 vCPUs (AMD EPYC 9755, Intel Xeon 6975P-C, Intel Xeon Platinum 8488C).", "r²SCAN+rVV10 spin–orbit single point in our DFT code (108 atoms): 9 s on one H200.", "r²SCAN+rVV10 spin–orbit single point with a search for a lower electronic state in our DFT code, 3 runs (108 atoms): 16 to 27 s each on one H100."]}